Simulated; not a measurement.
{"fragment": "SiH2Cl", "formula": "SiH2Cl", "covered_by": "Co*, 6 in the cell, or 5.4 a nm²", "face": "CoSi₂(111)", "about": "Part of a network of reactions for the thermal atomic layer deposition of CoSi2 on itself. The slab was cut from the crystal at rev-vdW-DF2's lattice (a = 5.349 Å), and is 10.7 Å thick, with its lowest 50% of atoms held and Si outermost. In rev-vdW-DF2 it had the lowest surface energy of 18 endings of 9 low-index faces that aren't polar, each in its smallest cell, at chemical potentials midway between those of the film's equilibria with its two neighbouring solids. In rev-vdW-DF2's tests of this slab with Cl, CO and an adatom, a finer k-mesh than the energies' moved an energy of adsorption by up to 0.02 eV (1.6%), a wider cell (where the site was the same) by 0.01 eV (1.2%), and more held layers by 0.09 eV (7.5%), where the percentages are of those energies' mean size.", "method": "Plane-wave PAW DFT in our DFT code. rev-vdW-DF2 made the structures and vibrations, from starts that learned potentials proposed, and r²SCAN+rVV10, optB88-vdW and RPBE are single points on those structures. optB88-vdW is close kin to rev-vdW-DF2, so their agreement shows little. RPBE has no dispersion, so it binds large fragments too weakly, to the slab and to each other. A star marks what is adsorbed. Energies are electronic, with no zero-point energy unless they say so. PET-MAD ran with D3 dispersion. The slab is Co36Si72, with its lowest 54 atoms held, in a cell of 1.12 nm² by 27.5 Å, with a dipole correction. Its k-mesh is 2×2 shifted for structures and 3×3 shifted for energies, which are extrapolated from a Gaussian smearing of 0.2 eV. Each energy had a search for lower electronic states. rev-vdW-DF2's also tested for a magnet, and the other methods have spin only where it found one. But r²SCAN+rVV10, which favours magnets, was tried with spin on this layer in any case. In a bond or a structure the slab's atoms are marked (s) and the layer's (l), and z is from the slab's highest atom under the layer alone. Atoms count as bonded within 1.22 times the sum of their covalent radii plus 0.1 Å, and hollows of different stacking aren't told apart. Wavenumbers are with the slab held still, so by the reduced mass the stretch of a bond to one of its atoms is too low, by up to about half where that atom is much the lighter. The layer is held still too, so the stretch of a heavy atom's bond to one of its light atoms can be several times too low. The layer serves as the surface. Its atoms stay near their places in the lowest arrangement found in which all touch the slab, and none of the slab's moves by over about 1.8 Å. Each energy is taken against that layer alone. Whatever the equation names is added to the whole layer. Whether such a layer would form, or last at a process's temperature, isn't tested here.", "the_layer_alone_in_rev-vdW-DF2": {"copies_by_their_bonds": {"Co to 3 Co and 4 Si": 6}}, "known_errors": ["Against 9 binding energies of H, O and small molecules on Ru, Rh and Ir, derived from measurements, the mean absolute error was 0.33 eV (29% of the mean size) in rev-vdW-DF2, 0.49 (43%) in r²SCAN+rVV10, 0.33 (29%) in optB88-vdW and 0.29 (25%) in RPBE. In rev-vdW-DF2, all of them were too strong. RPBE's error is mostly that of NH₃ and two alkanes, which it binds too weakly or not at all. In rev-vdW-DF2, 7 differences between them of over 0.2 eV (0.61 on average) were 25% off, and 100% had the right sign. So rev-vdW-DF2 missed our pass mark (0.2 eV and 25%, with differences under 50% off and 85% right in sign). Trends between faces are barely tested. No measured case had a halogen, a precursor or a large ligand, or was on Mo or a compound.", "That check is of clean faces. Among spectators only two values were checked, water's binding among O on Ru and CO's barrier to burning among O on Rh (with 0.44 of a layer, against the measured 0.5), and the mean absolute error was 0.18 eV (20% of the mean size) in rev-vdW-DF2, 0.33 (37%) in r²SCAN+rVV10, 0.18 (21%) in optB88-vdW and 0.27 (30%) in RPBE. These are too few for a pass.", "A lower arrangement may exist. A fragment that is no step's reactant has seldom had such a start.", "Of 161 random states and tops on covered faces, a search twice as long from another seed found one lower by over 0.1 eV for 29 (18%), by 1.12 eV at most, and only a higher one for 25. It found one for 1 of the 2 that had none.", "In 14 random cases with no spin in the narrower cells, VASP's r²SCAN+rVV10 gave the saddles' heights over their two ends within 0.008 eV of this program's on average (1.0% of their mean size), and 0.04 eV at worst."], "search": "The learned potential PET-MAD relaxed 40 starts, and then 16 changes to the lowest. Another learned potential relaxed the lowest again, with more starts. DFT relaxed 3 of the proposed structures.", "reaction": "SiH4(g) + HCl(g) → SiH2Cl* + 1.5 H2(g)", "its_energy_eV": {"covered": {"rev-vdW-DF2": -3.21, "r²SCAN+rVV10": -3.34, "optB88-vdW": -2.98, "RPBE": -2.33, "range": "1.01 eV, 34% of their mean size (0.36 eV without RPBE)", "signs": "agree"}, "clean": {"rev-vdW-DF2": -1.74, "r²SCAN+rVV10": -1.89, "optB88-vdW": -1.72, "RPBE": -1.1}}, "rise_from_the_clean_face_eV": {"rev-vdW-DF2": -1.46, "r²SCAN+rVV10": -1.45, "optB88-vdW": -1.26, "RPBE": -1.24, "range": "0.22 eV, 16% of their mean size (0.20 eV without RPBE)", "signs": "agree"}, "in_rev-vdW-DF2": {"bonded": "Si to 4 Co and 3 Si; H to 1 Co (×2); Cl to 1 Co", "bonded_on_the_clean_face": "Si to 1 Co and 1 Si", "bonds_to_the_slab_Å": {"Si1–Co(l)": [2.26, 2.26, 2.36], "Si1–Co(s)": [2.39], "Si1–Si(s)": [2.72, 2.79, 2.79], "H2–Co(l)": [1.64], "H3–Co(l)": [1.64], "Cl4–Co(l)": [2.37]}, "own_bonds_Å": {"Si1–H2": 1.67, "Si1–H3": 1.67, "Si1–Cl4": 2.18}, "bader_charge_e": -0.01, "bader_charges_e": {"Si1": 1.64, "H2": -0.5, "H3": -0.49, "Cl4": -0.66}, "work_function_eV": {"the_layer_alone": 4.79, "with_it": 4.87}, "wavenumbers_cm-1": "87 119 177 265 266 422 498 510 1041 1090 1498 1514", "structure_Å": "Si1 0.00 0.00 1.28; H2 1.30 0.83 1.93; H3 -1.29 0.83 1.93; Cl4 0.00 -1.67 2.69; Co(s) 0.00 -0.08 -1.11; Si(s) -1.96 -1.21 -0.30; Si(s) 0.00 2.18 -0.35; Si(s) 1.96 -1.21 -0.30; Co(l) 0.00 -2.18 0.38; Co(l) -1.83 0.97 0.38; Co(l) 1.83 0.98 0.38"}, "doubts": ["Some of these results are doubtful; see the notes after them."], "notes_on_the_results": {"doubts": ["SiH2Cl* has a moment in r²SCAN+rVV10 that differs from rev-vdW-DF2's by over 2 μB, so that energy may include the slab's own magnetism.", "The layer alone has a moment in r²SCAN+rVV10 that differs from rev-vdW-DF2's by over 2 μB, so that energy may include the slab's own magnetism."]}, "run_times": ["a search for a fragment's layers with the learned potential PET-MAD (134 atoms): 1,951 s on 16 vCPUs (AMD EPYC).", "anneals by molecular dynamics, and relaxations with a learned potential, and not DFT (114 atoms): 98 s on one shared H100.", "relaxations with a learned potential, and not DFT, 2 runs (114 to 118 atoms): 1 to 14 s each on one shared H100.", "rev-vdW-DF2 relaxation of a slab in our DFT code, 7 runs (114 to 118 atoms): 121 to 1,367 s each on 16 vCPUs (AMD EPYC, Intel Xeon).", "rev-vdW-DF2 single point on a slab in our DFT code, with a search for lower electronic states, 3 runs (114 to 118 atoms): 68 to 643 s each on 16 vCPUs (AMD EPYC, Intel Xeon).", "a search for a fragment's poses with the learned potential PET-MAD (118 atoms): 209 s on 16 vCPUs (Intel Xeon).", "r²SCAN+rVV10 single point on a slab in our DFT code, with a search for lower electronic states, 2 runs (114 to 118 atoms): 173 to 208 s each on 16 vCPUs (AMD EPYC).", "optB88-vdW single point on a slab in our DFT code, with a search for lower electronic states, 2 runs (114 to 118 atoms): 44 to 67 s each on 16 vCPUs (AMD EPYC).", "RPBE single point on a slab in our DFT code, with a search for lower electronic states, 2 runs (114 to 118 atoms): 55 to 135 s each on 16 vCPUs (AMD EPYC, Intel Xeon).", "r²SCAN+rVV10 single point on a slab in our DFT code, with a search for lower electronic states, 2 runs (114 to 118 atoms): 503 to 527 s each on 32 vCPUs (AMD EPYC, Intel Xeon).", "rev-vdW-DF2 force constants of an adsorbate by finite differences in our DFT code (118 atoms): 311 s on 16 vCPUs (AMD EPYC)."]}